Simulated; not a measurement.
{"formula": "Mg5NiRh4", "space_group": "P4/mmm", "property": "magnetic ground state among collinear orders", "method": {"name": "r²SCAN", "program": "dft", "known_error": "On metals of V to Ni other than oxides and halides in our tests, it told rightly whether a magnet has a net moment or is an antiferromagnet in 82 of 96, made strong magnets' net moments 14% too large on average, and gave moments to 13 of 22 that have no magnetic order. Its competing phases and elements may have used any of our builds. Put on one zero, their energies agreed within 0.13 meV per atom in nine of ten, but about one magnetic run in fifty ended in another state."}, "notes": ["The moments are spins alone, and a site's is that within a sphere whose radius is about 0.4 of its atom's shortest bond.", "Plain r²SCAN's moments in the antiferromagnetic metals that we tested were about right where the measured ones are large, but 1 to 2 μB too high where those are about 2 μB or less. Plain r²SCAN also gives moments, small or large, to many metals that have no magnetic order."], "caution": "Some of these results are doubtful; see the notes after them.", "values": {"magnetic_order": "antiferromagnetic", "kind_of_order_is_decided_in_this_method": false, "net_moment_μB_per_formula_unit": 0.0, "site_moments_μB": {"Ni": [0.23, -0.23]}, "list_of_orders": [{"order": "parallel spins", "energy_meV_per_magnetic_atom": 0}, {"order": "the ground state's order (spins opposed in none of the Ni–Ni pairs at 3.09 Å and all at 15.26 Å)", "energy_meV_per_magnetic_atom": 0.6}, {"order": "spins opposed in half of the Ni–Ni pairs at 3.09 Å and all at 15.26 Å", "energy_meV_per_magnetic_atom": 3.1}, {"order": "no moments", "energy_meV_per_magnetic_atom": 4.3}]}, "structure": {"cell": {"a": 3.09, "c": 15.257}, "sites": [["Mg", "1a", 0, 0, 0], ["Mg", "2g", 0, 0, 0.2023], ["Mg", "2g", 0, 0, 0.4022], ["Ni", "1d", 0.5, 0.5, 0.5], ["Rh", "2h", 0.5, 0.5, 0.1013], ["Rh", "2h", 0.5, 0.5, 0.3052]], "relaxed_in": "r²SCAN", "starting_structure": "a calculated one from the Alexandria database"}, "ground_state": {"method": "r²SCAN", "program": "dft", "energy_above_hull_meV_per_atom": 16}, "notes_on_the_results": {"notes": ["By their coarse meshes of k-points, the list's energies can be several meV off.", "The magnetic order is undecided, since the lowest states are too close to rank with confidence. The values are for one of them. Spins are parallel out to 13.82 Å, and opposed in all of the Ni–Ni pairs at 15.26 Å and in none at 15.45 Å. The spins form alternating (001) layers, 15.3 Å apart. DFT often gives a metal weak moments that the real one lacks, so this one's may not be real.", "This is the lowest state found from seven collinear starts. The list's distances and energies, per Ni, are from rougher runs with fewer k-points, on the structure relaxed from parallel spins. With the full k-points, and relaxed only where that promised a gain, this state lies 0.6 meV per Ni below parallel spins. Relaxing this order promised next to no gain, so its structure is the one to which the parallel start relaxed."]}}